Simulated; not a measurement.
{"formula": "YAlO3", "space_group": "Cmcm", "property": "elastic stiffness", "method": {"name": "r²SCAN, from the stresses under strains of about 1% with the atoms relaxed, at 0 K", "program": "dft", "known_error": "In our tests of r²SCAN on semiconductors and insulators without moments, the bulk modulus was typically 6% from the measured one (167 crystals), and the shear modulus 4%, mostly too high (57)."}, "notes": ["The constants are the independent ones, in Voigt's notation, with x along a and y in the plane of a and b.", "The first three moduli are a polycrystal's, as Hill's means of Reuss's and Voigt's bounds, and they give the sound speeds and the Debye temperature. The hydrostatic bulk modulus is a single crystal's, in the limit of zero pressure. The minimum conductivity is Cahill's estimate of what vibrations alone would carry in the same solid fully disordered, at high temperature, and isn't the crystal's.", "An elastically stable crystal can still have unstable vibrations.", "The remaining notes are on the crystal's structure and ground state.", "The gap in r²SCAN is typically 20 to 30% too narrow, by our tests."], "caution": "The crystal's structure or ground state is in some doubt; see the notes after the results.", "structure": {"cell": {"a": 11.502, "b": 6.621, "c": 10.081}, "sites": [["Y", "4a", 0, 0, 0], ["Y", "8e", 0.3309, 0, 0], ["Al", "4c", 0, 0.3917, 0.25], ["Al", "8g", 0.1353, 0.8013, 0.25], ["O", "4c", 0, 0.9286, 0.25], ["O", "8f", 0, 0.3135, 0.0836], ["O", "8g", 0.1293, 0.5346, 0.25], ["O", "16h", 0.1775, 0.156, 0.588]], "relaxed_in": "r²SCAN", "starting_structure": "a calculated one from the Materials Project"}, "values": {"bulk_modulus_GPa": 125, "shear_modulus_GPa": 63.6, "young_modulus_GPa": 163, "poisson_ratio": 0.28, "elastically_stable": true, "elastic_constants_GPa": {"C11": 177, "C12": 57.3, "C13": 124, "C22": 175, "C23": 123, "C33": 241, "C44": 111, "C55": 89.8, "C66": 52.1}, "density_g_per_cm3": 4.25, "hydrostatic_bulk_modulus_GPa": 116, "bulk_modulus_bounds_GPa": [116, 134], "shear_modulus_bounds_GPa": [57.3, 69.8], "universal_anisotropy_index": 1.2, "bulk_over_shear_modulus": 1.97, "young_moduli_along_x_y_z_GPa": [113, 112, 110], "linear_compressibilities_along_x_y_z_per_TPa": [4.52, 4.6, -0.52], "longitudinal_sound_speed_km_per_s": 7.02, "transverse_sound_speed_km_per_s": 3.87, "mean_sound_speed_km_per_s": 4.31, "debye_temperature_K": 548, "minimum_lattice_thermal_conductivity_W_per_m_K": 1.5}, "measured": ["Measured on YAlO3 (Pnma): bulk modulus 192 GPa.", "Measured on YAlO3 (Pnma): bulk modulus 200.4 GPa.", "Measured on YAlO3 (orthorhombic perovskite, Pnma): density 5.35 g/cm³.", "Measured on YAlO3 (orthorhombic, Pnma): density 5.35 g/cm³ (single crystal, undoped).", "Measured on YAlO3 (Pnma): density 5.37 g/cm³ (298 K, Ce-activated).", "Measured on YAlO3 (Pnma): longitudinal speed of sound 8.13 km/s (at room temperature, from the elastic moduli and density).", "Measured on YAlO3 (perovskite structure, Pnma): longitudinal speed of sound 8.12 km/s (polycrystal).", "Measured on YAlO3 (perovskite structure, Pnma): transverse speed of sound 4.57 km/s (polycrystal)."], "ground_state": {"method": "r²SCAN", "program": "dft", "energy_above_hull_meV_per_atom": 76, "magnetic_order": "none"}, "notes_on_the_results": {"notes": ["The remaining notes are on the crystal's structure and ground state.", "The crystal lies 76 meV per atom above another structure of this formula, one from the Materials Project in space group Pnma."]}, "run_times": {"this_property": ["r²SCAN relaxation in a fixed cell for the elastic constants, 7 runs (30 atoms, 48 k-points): from 11 s to 31 s (both of those: 5 steps) on 16 vCPUs, summing to 2.2 min."]}}